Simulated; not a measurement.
{"material": "HfO2 with Ca on 3.12% of the cation sites, compensating vacancies on 1.56% of the O sites and uncompensated vacancies on 1.56% of the O sites, stress-free", "series": ["HfO2 with 1 Ca on cation sites, 1 anion vacancy and n uncompensated anion vacancies, in a cell of 32 formula units, stress-free: the number n changes", "Fluorite oxides with 1 Ca on cation sites, 1 anion vacancy and 1 uncompensated anion vacancy, in a cell of 32 formula units, stress-free: the host changes", "HfO2 with 1 X on cation sites, 1 anion vacancy and 1 uncompensated anion vacancy, in a cell of 32 formula units, stress-free: the element X changes"], "method": "Plane-wave PAW DFT in our DFT code, with static nuclei, in a neutral periodic cell of 32 formula units, Hf31CaO62. Structures were searched with the learned potential PET-MAD, which also proposed the steps, and relaxed on r²SCAN+rVV10's forces at the k-point (¼, ¼, ¼). Values in r²SCAN, PBEsol and LDA are each relaxed again in that functional, on its own lattice, and HSE06's are single points on the r²SCAN+rVV10 structures. Energies, gaps and charges are taken on four k-points that include Γ, after a search for lower electronic states, which also tries spin in the main method, and in the others if the gap is narrow. A gap is between the last filled and the first empty level there, a defect's included. The smooth cutoff is centred at 570 eV, or 510 eV in HSE06. The cell's edges are free and its angles held, but for the monoclinic phase's own. The polar phase's long axis is a, its polar and spacer layers alternate along b, and its polar axis is c. Space groups are those of the pure oxides. Each phase was tested for a plateau by relaxing its atoms further, towards 0.001 eV/Å, and then its cell if they moved, and any fall of over 0.5 meV per formula unit was kept. The cations are in one fixed quasi-random arrangement. Coordinations are Hoppe's effective ones, with their weighted bond lengths. PET-MAD tried each compensating vacancy or guest anion on each site in turn, separately in each stress-free phase. Uncompensated vacancies were put in one at a time, and r²SCAN+rVV10 tried each on every distinct site of each stress-free phase. The search for the tetragonal phase leans against forms in which Hf and Zr lose their eighth bond, and of two searches for a sevenfold phase, one that keeps it whole is preferred to one that half collapses. Two cells' levels are lined up by the mean electrostatic potential at their O atoms. There is no vibrational, surface or interface energy.", "known_errors": ["The checks against measurements give mean differences, for r²SCAN+rVV10 unless another method is named. Our marks were set beforehand. A value's is in brackets, and changes between compositions or stresses have to be within 50% of their size, with 80% going the right way.", "The polar phase's lattice constants, against measured ones of HfO2 with Ce, Y or Zr and of ZrO2: 0.6% off on 16 values (mark 1%). This met our marks.", "The HSE06 gap, against a film of Hf0.5Zr0.5O2: 6% too high on 1 value (mark 10%). This met our marks.", "The tetragonal phase's energy over the monoclinic's at 0 K, against the heats of that change in hot HfO2 and ZrO2: 28% too high on 2 values (mark 30%); the change is 98% off. This missed our marks.", "Whether the dopants with which one lab found a high remanent polarisation (Y, La, Sr, Ba, Nd, Sm and Er) favour polar over monoclinic HfO2, at 6.25%, more than those with a low one (Al, Ga, In, Mg, Co and Ni): 42 of 42 pairs go the right way. This met our marks. The order within either group wasn't tested.", "Which way HfO2's phases move with more Y, Sr, Ba, Mg or Ce, against experiment: 5 of 6 go the right way. This met our marks. The wrong one is Mg's.", "Other dopants weren't checked, nor the effects of vacancies or strain.", "VASP's r²SCAN+rVV10 differs by 6% on 23 energies (of 36 meV per formula unit on average).", "In undoped crystals, on 33 energies (of 47 meV per formula unit on average), the differences from the RPA are 6% for r²SCAN+rVV10, 33% for r²SCAN, 13% for PBEsol, 35% for LDA and 50% for HSE06.", "A doped cell's stress-free phases are searched twice, the second time harder. So a lower form may remain.", "Another quasi-random arrangement of the dopants changed 84 energies between phases by 24% on average, and 28 meV per formula unit at most."], "doubts": ["Some of these results are doubtful; see the notes after them."], "energy_over_the_polar_phase_meV_per_formula_unit": {"monoclinic (P2₁/c)": {"r²SCAN+rVV10": -32.0, "r²SCAN": -49.0, "PBEsol": -48.4, "LDA": -37.3, "HSE06": -57.7, "methods_agree_on_the_sign": "yes"}, "antipolar orthorhombic (Pbca)": {"r²SCAN+rVV10": -15.9, "r²SCAN": -12.6, "PBEsol": -13.6, "LDA": -15.4, "HSE06": -9.9, "methods_agree_on_the_sign": "yes"}, "tetragonal (P4₂/nmc)": {"r²SCAN+rVV10": 50.5, "r²SCAN": 50.6, "PBEsol": 46.4, "LDA": 42.3, "HSE06": 46.0, "methods_agree_on_the_sign": "yes"}, "non-polar orthorhombic (Pbcn)": {"r²SCAN+rVV10": 91.7, "r²SCAN": 49.8, "PBEsol": 87.8, "HSE06": 29.0, "methods_agree_on_the_sign": "yes among these, but there is no value in LDA"}}, "lowest_of_these": {"r²SCAN+rVV10": "monoclinic", "r²SCAN": "monoclinic", "PBEsol": "monoclinic", "LDA": "monoclinic", "HSE06": "monoclinic"}, "changes": {"from": "HfO2 with Ca on 3.12% of the cation sites and compensating vacancies on 1.56% of the O sites, stress-free", "the monoclinic (P2₁/c) phase's energy over the polar phase's, in meV per formula unit": {"r²SCAN+rVV10": 6.4, "r²SCAN": 6.5, "PBEsol": 6.1, "LDA": 5.9, "HSE06": 6.8, "methods_agree_on_the_sign": "yes"}, "the antipolar orthorhombic (Pbca) phase's energy over the polar phase's, in meV per formula unit": {"r²SCAN+rVV10": 1.8, "r²SCAN": 1.9, "PBEsol": 1.2, "LDA": 0.8, "HSE06": 2.4, "methods_agree_on_the_sign": "too close to tell"}, "the tetragonal (P4₂/nmc) phase's energy over the polar phase's, in meV per formula unit": {"r²SCAN+rVV10": -6.9, "r²SCAN": -1.5, "PBEsol": -6.9, "LDA": -3.2, "HSE06": -8.1, "methods_agree_on_the_sign": "too close to tell", "note": "The other case's record lists a doubt on this."}, "the non-polar orthorhombic (Pbcn) phase's energy over the polar phase's, in meV per formula unit": {"r²SCAN+rVV10": 5.5, "r²SCAN": 6.2, "PBEsol": 6.6, "HSE06": 7.2, "methods_agree_on_the_sign": "yes among these, but there is no value in LDA", "note": "The other case's record lists a doubt on this."}, "the polar phase's gap, in eV": {"r²SCAN+rVV10": -2.2, "r²SCAN": -2.24, "PBEsol": -2.05, "LDA": -2.1, "HSE06": -2.69, "methods_agree_on_the_sign": "yes"}, "the polar phase's last filled and first empty levels, in eV": {"HSE06": [2.68, -0.01]}}, "phases": {"polar orthorhombic (Pca2₁)": {"search": "The last vacancy had 63 distinct sites, and r²SCAN+rVV10 refined 6.", "r²SCAN+rVV10": {"a_b_c_A": [5.231, 5.017, 5.056], "volume_per_cation_site_A3": 33.18, "by_element": {"Ca": {"coordination": 5.9, "bond_A": 2.289, "bader_charge_e": 1.58}, "Hf": {"coordination": 6.6, "bond_A": 2.127, "bader_charge_e": 2.69}, "O": {"coordination": 3.4, "bond_A": 2.129, "bader_charge_e": -1.37}}, "mean_anion_shifts_from_fluorite_A": {"tetragonal_along_a": 0.348, "polar_along_c": 0.279, "antipolar_along_c": 0.283}, "rms_shift_from_the_pure_phase_A": 0.08}, "r²SCAN": {"a_b_c_A": [5.246, 5.03, 5.072]}, "PBEsol": {"a_b_c_A": [5.228, 5.016, 5.055]}, "LDA": {"a_b_c_A": [5.182, 4.976, 5.01]}, "gap_eV": {"r²SCAN+rVV10": 1.85, "r²SCAN": 1.9, "PBEsol": 1.59, "LDA": 1.49, "HSE06": 2.52}, "lowest_sites_found": [{"what": "anion vacancy", "bonded_sites": ["Hf", "Hf", "Hf", "Hf"], "nearest_dopant_A": 5.6, "nearest_vacancy_A": 4.2}, {"what": "anion vacancy", "bonded_sites": ["Ca", "Hf", "Hf"], "nearest_dopant_A": 2.0, "nearest_vacancy_A": 4.2}]}, "monoclinic (P2₁/c)": {"search": "The last vacancy had 63 distinct sites, and r²SCAN+rVV10 refined 6.", "r²SCAN+rVV10": {"a_b_c_A": [5.268, 5.099, 5.184], "angles_deg": [90.0, 90.0, 99.2], "volume_per_cation_site_A3": 34.36, "by_element": {"Ca": {"coordination": 5.9, "bond_A": 2.265, "bader_charge_e": 1.57}, "Hf": {"coordination": 6.5, "bond_A": 2.122, "bader_charge_e": 2.68}, "O": {"coordination": 3.4, "bond_A": 2.125, "bader_charge_e": -1.36}}}, "r²SCAN": {"a_b_c_A": [5.3, 5.122, 5.183], "angles_deg": [90.0, 90.0, 99.4]}, "PBEsol": {"a_b_c_A": [5.277, 5.104, 5.178], "angles_deg": [90.0, 90.0, 99.6]}, "LDA": {"a_b_c_A": [5.221, 5.055, 5.142], "angles_deg": [90.0, 90.0, 99.5]}, "gap_eV": {"r²SCAN+rVV10": 2.05, "r²SCAN": 2.11, "PBEsol": 1.78, "LDA": 1.69, "HSE06": 2.65}, "last_filled_and_first_empty_levels'_shifts_from_the_polar_phase_eV": {"HSE06": [-0.18, -0.05]}, "lowest_sites_found": [{"what": "anion vacancy", "bonded_sites": ["Hf", "Hf", "Hf", "Hf"], "nearest_dopant_A": 6.0, "nearest_vacancy_A": 4.2}, {"what": "anion vacancy", "bonded_sites": ["Ca", "Hf", "Hf"], "nearest_dopant_A": 2.1, "nearest_vacancy_A": 4.2}]}, "antipolar orthorhombic (Pbca)": {"search": "The last vacancy had 63 distinct sites, and r²SCAN+rVV10 refined 6.", "r²SCAN+rVV10": {"a_b_c_A": [5.22, 4.992, 5.06], "volume_per_cation_site_A3": 32.97, "by_element": {"Ca": {"coordination": 6.0, "bond_A": 2.296, "bader_charge_e": 1.58}, "Hf": {"coordination": 6.6, "bond_A": 2.129, "bader_charge_e": 2.69}, "O": {"coordination": 3.4, "bond_A": 2.13, "bader_charge_e": -1.37}}}, "r²SCAN": {"a_b_c_A": [5.23, 5.007, 5.076]}, "PBEsol": {"a_b_c_A": [5.218, 4.992, 5.059]}, "LDA": {"a_b_c_A": [5.176, 4.949, 5.013]}, "gap_eV": {"r²SCAN+rVV10": 1.92, "r²SCAN": 1.99, "PBEsol": 1.65, "LDA": 1.55, "HSE06": 2.57}, "last_filled_and_first_empty_levels'_shifts_from_the_polar_phase_eV": {"HSE06": [-0.02, 0.02]}, "lowest_sites_found": [{"what": "anion vacancy", "bonded_sites": ["Hf", "Hf", "Hf", "Hf"], "nearest_dopant_A": 5.6, "nearest_vacancy_A": 4.3}, {"what": "anion vacancy", "bonded_sites": ["Ca", "Hf", "Hf"], "nearest_dopant_A": 2.0, "nearest_vacancy_A": 4.3}]}, "tetragonal (P4₂/nmc)": {"search": "The last vacancy had 39 distinct sites, and r²SCAN+rVV10 refined 6.", "r²SCAN+rVV10": {"a_b_c_A": [5.158, 5.063, 5.072], "volume_per_cation_site_A3": 33.12, "by_element": {"Ca": {"coordination": 6.7, "bond_A": 2.354, "bader_charge_e": 1.59}, "Hf": {"coordination": 6.5, "bond_A": 2.132, "bader_charge_e": 2.69}, "O": {"coordination": 3.4, "bond_A": 2.137, "bader_charge_e": -1.37}}, "rms_shift_from_the_pure_phase_A": 0.28, "share_of_Hf_and_Zr_with_eight_bonds_of_those_that_vacancies_allow": 0.43}, "r²SCAN": {"a_b_c_A": [5.187, 5.073, 5.083]}, "PBEsol": {"a_b_c_A": [5.157, 5.061, 5.07]}, "LDA": {"a_b_c_A": [5.099, 5.019, 5.026]}, "gap_eV": {"r²SCAN+rVV10": 1.71, "r²SCAN": 1.77, "PBEsol": 1.39, "LDA": 1.29, "HSE06": 2.38}, "last_filled_and_first_empty_levels'_shifts_from_the_polar_phase_eV": {"HSE06": [0.6, 0.46]}, "lowest_sites_found": [{"what": "anion vacancy", "bonded_sites": ["Ca", "Hf", "Hf", "Hf"], "nearest_dopant_A": 2.1, "nearest_vacancy_A": 6.0}, {"what": "anion vacancy", "bonded_sites": ["Hf", "Hf", "Hf", "Hf"], "nearest_dopant_A": 4.1, "nearest_vacancy_A": 6.0}]}, "non-polar orthorhombic (Pbcn)": {"search": "The last vacancy had 63 distinct sites, and r²SCAN+rVV10 refined 6.", "r²SCAN+rVV10": {"a_b_c_A": [5.679, 4.923, 5.198], "volume_per_cation_site_A3": 36.33, "by_element": {"Ca": {"coordination": 5.0, "bond_A": 2.274, "bader_charge_e": 1.58}, "Hf": {"coordination": 5.7, "bond_A": 2.076, "bader_charge_e": 2.69}, "O": {"coordination": 2.9, "bond_A": 2.079, "bader_charge_e": -1.37}}}, "r²SCAN": {"a_b_c_A": [5.727, 4.916, 5.225]}, "PBEsol": {"a_b_c_A": [5.692, 4.92, 5.198]}, "gap_eV": {"r²SCAN+rVV10": 1.87, "r²SCAN": 1.87, "PBEsol": 1.6, "HSE06": 2.36}, "last_filled_and_first_empty_levels'_shifts_from_the_polar_phase_eV": {"HSE06": [-0.2, -0.37]}, "lowest_sites_found": [{"what": "anion vacancy", "bonded_sites": ["Hf", "Hf", "Hf"], "nearest_dopant_A": 5.7, "nearest_vacancy_A": 4.0}, {"what": "anion vacancy", "bonded_sites": ["Ca", "Hf", "Hf"], "nearest_dopant_A": 2.0, "nearest_vacancy_A": 4.0}]}}, "r²SCAN+rVV10_structure_of_the_polar_phase": {"cell_A": [[10.463, 0.0, 0.0], [0.0, 10.033, 0.0], [0.0, 0.0, 10.113]], "fractional_positions": {"Ca": "0.0119 0.0068 0.0040", "Hf": "0.0177 0.0096 0.4988; 0.9852 0.2402 0.2472; 0.9854 0.2404 0.7507; 0.0162 0.5124 0.0022; 0.0183 0.5048 0.4964; 0.9856 0.7413 0.2542; 0.9886 0.7326 0.7334; 0.2325 0.0110 0.2502; 0.2317 0.0095 0.7519; 0.2641 0.2391 0.9979; 0.2668 0.2400 0.4999; 0.2352 0.5099 0.2492; 0.2343 0.5071 0.7515; 0.2679 0.7452 0.9993; 0.2696 0.7432 0.5000; 0.5183 0.0103 0.9972; 0.5180 0.0110 0.4997; 0.4831 0.2427 0.2489; 0.4841 0.2412 0.7489; 0.5132 0.5056 0.0016; 0.5177 0.5086 0.5001; 0.4830 0.7433 0.2512; 0.4832 0.7425 0.7498; 0.7366 0.0140 0.2466; 0.7360 0.0104 0.7477; 0.7675 0.2416 0.9992; 0.7683 0.2423 0.5000; 0.7352 0.5072 0.2504; 0.7345 0.5093 0.7540; 0.7448 0.7343 0.0175; 0.7657 0.7426 0.5004", "O": "0.1360 0.1513 0.1295; 0.1183 0.1471 0.3762; 0.1327 0.1435 0.6228; 0.1262 0.1571 0.8692; 0.0652 0.4156 0.1819; 0.1857 0.4102 0.4289; 0.0674 0.4112 0.6788; 0.1850 0.4163 0.9350; 0.1337 0.6488 0.1242; 0.1195 0.6451 0.3753; 0.1346 0.6442 0.6223; 0.1104 0.6476 0.8730; 0.0704 0.9088 0.2026; 0.1888 0.9145 0.4392; 0.0628 0.9109 0.6851; 0.1837 0.9023 0.9219; 0.3849 0.1049 0.1234; 0.3694 0.1067 0.3741; 0.3841 0.1059 0.6240; 0.3696 0.1025 0.8742; 0.3191 0.3430 0.1799; 0.4354 0.3399 0.4320; 0.3167 0.3400 0.6811; 0.4341 0.3380 0.9293; 0.3886 0.6083 0.1259; 0.3683 0.6054 0.3753; 0.3842 0.6048 0.6253; 0.3638 0.6070 0.8752; 0.3199 0.8432 0.1790; 0.4364 0.8411 0.4296; 0.3181 0.8397 0.6799; 0.4378 0.8406 0.9294; 0.6299 0.1468 0.1238; 0.6191 0.1452 0.3726; 0.6335 0.1468 0.6233; 0.6168 0.1448 0.8738; 0.5671 0.4152 0.1823; 0.6840 0.4111 0.4328; 0.5678 0.4132 0.6838; 0.6852 0.4143 0.9321; 0.6179 0.6458 0.3712; 0.6351 0.6459 0.6278; 0.6106 0.6447 0.8829; 0.5781 0.8993 0.1686; 0.6857 0.9102 0.4270; 0.5683 0.9106 0.6787; 0.6961 0.9104 0.9282; 0.8743 0.1137 0.1293; 0.8697 0.1034 0.3754; 0.8842 0.1064 0.6230; 0.8625 0.1145 0.8689; 0.8184 0.3436 0.1789; 0.9344 0.3388 0.4287; 0.8160 0.3429 0.6790; 0.9310 0.3506 0.9253; 0.8766 0.6073 0.1242; 0.8672 0.6055 0.3759; 0.8837 0.6001 0.6237; 0.8652 0.6393 0.8780; 0.8251 0.8448 0.1709; 0.9360 0.8355 0.4371; 0.8206 0.8401 0.6820"}}, "notes_on_the_results": {"doubts": ["The cell that is listed as tetragonal is so only on average. It has distorted with the cell's own period, and only 43% of the Hf and Zr that could have eight bonds keep them. An undistorted tetragonal phase would lie higher.", "In LDA, the Pbcn phase relaxed to a structure nearer to the polar phase. It ended 0.08 Å rms from the pure polar phase, with 0 atoms over 0.7 Å from its sites, and 5% of the way to the antipolar phase."]}, "run_times": ["one phase's search with PET-MAD, and its r²SCAN+rVV10 relaxations in our DFT code, 10 runs (95 atoms): 480 to 2,834 s each on 4 vCPUs (AMD EPYC).", "r²SCAN+rVV10 single points in our DFT code with a vacancy on each distinct site, and relaxations with steps from PET-MAD, 5 runs (94 atoms): 2,203 to 6,869 s each on 8 vCPUs (Intel Xeon).", "tighter r²SCAN+rVV10 relaxations of the phases in our DFT code, 5 runs (94 atoms): 67 to 127 s each on 8 vCPUs (AMD EPYC, Intel Xeon).", "r²SCAN+rVV10 single points in our DFT code, with a search for lower electronic states and Bader charges (94 atoms): 5,897 s on 8 vCPUs (Intel Xeon).", "the phases, bands and saddle relaxed again in r²SCAN, in our DFT code, with steps from PET-MAD (94 atoms): 3,438 s on 8 vCPUs (AMD EPYC).", "tighter r²SCAN relaxations of the phases in our DFT code (94 atoms): 304 s on 8 vCPUs (AMD EPYC).", "r²SCAN single points in our DFT code, with a search for lower electronic states (94 atoms): 778 s on 8 vCPUs (AMD EPYC).", "the phases, bands and saddle relaxed again in PBEsol, in our DFT code, with steps from PET-MAD (94 atoms): 4,210 s on 8 vCPUs (Intel Xeon).", "tighter PBEsol relaxations of the phases in our DFT code (94 atoms): 365 s on 8 vCPUs (Intel Xeon).", "PBEsol single points in our DFT code, with a search for lower electronic states (94 atoms): 192 s on 8 vCPUs (AMD EPYC).", "the phases, bands and saddle relaxed again in LDA, in our DFT code, with steps from PET-MAD (94 atoms): 5,409 s on 8 vCPUs (Intel Xeon).", "tighter LDA relaxations of the phases in our DFT code (94 atoms): 178 s on 8 vCPUs (AMD EPYC).", "LDA single points in our DFT code, with a search for lower electronic states (94 atoms): 291 s on 8 vCPUs (Intel Xeon).", "HSE06 single points in our DFT code, with a search for lower electronic states (94 atoms): 104 s on one H100."]}